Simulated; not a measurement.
{"step": "CH3CH2CH3* → CH3CH2CH2* + H*", "face": "CoSi(100)", "about": "Part of a network of reactions for the thermal atomic layer deposition of CoSi on itself. The slab was cut from the crystal at rev-vdW-DF2's lattice (a = 4.419 Å), and is 7.5 Å thick, with its lowest 50% of atoms held and Co and Si outermost. In rev-vdW-DF2 it had the lowest surface energy, by only 1 to 3%, of 29 endings of 6 low-index faces that aren't polar, each in its smallest cell, at chemical potentials midway between those of the film's equilibria with its two neighbouring solids. In rev-vdW-DF2's tests of this slab with Cl, CO and an adatom, a finer k-mesh than the energies' moved an energy of adsorption by up to 0.008 eV (0.5%), a wider cell (where the site was the same) by 0.005 eV (0.3%), and more held layers by 0.01 eV (0.7%), where the percentages are of those energies' mean size. The clean slab has no moment in rev-vdW-DF2, but r²SCAN+rVV10 has a magnetic state that is 20 meV an atom lower, which isn't used.", "method": "Plane-wave PAW DFT in our DFT code. rev-vdW-DF2 made the structures and vibrations, from starts that learned potentials proposed, and r²SCAN+rVV10, optB88-vdW and RPBE are single points on those structures. optB88-vdW is close kin to rev-vdW-DF2, so their agreement shows little, and RPBE has no dispersion, so it binds large fragments too weakly. A star marks what is adsorbed. Each fragment is alone in its cell on a clean face, where a film that grows is crowded and rough. Energies are electronic, with no zero-point energy unless they say so. The slab is Co48Si48, with its lowest 48 atoms held, in a cell of 1.17 nm² by 25 Å, with a dipole correction. Its k-mesh is 2×2 shifted for structures and 3×3 for energies, which are extrapolated from a Gaussian smearing of 0.2 eV. Each energy had a search for lower electronic states. rev-vdW-DF2's also tested for a magnet, and the other methods have spin only where it found one. Wavenumbers are with the slab held still, so by the reduced mass the stretch of a bond to one of its atoms is too low, by up to about half where that atom is much the lighter. Reactants and products are each at their lowest found, and apart, from runs that aren't among those timed here. Free molecules and solids were relaxed in rev-vdW-DF2 too, in cells and meshes of their own, and each method has one cutoff for them and the slab. Atoms count as bonded within 1.22 times the sum of their covalent radii plus 0.1 Å, and hollows of different stacking aren't told apart.", "search": "The learned potential PET-MAD began 18 scans and 40 guesses with the bonds half made, and refined the lowest, which it also tried at 24 other places. Another learned potential climbed from 32 copies of the lowest tops. DFT tried 4 of the lowest paths, and a lower one may exist. Moves between sites and conformers are taken to be faster than the step. One calculator jumped between all these structures, which is the likely cause of any warning on its trajectory's energy.", "known_errors": ["Against 15 barriers of small molecules on Ru, Rh, Ir and NiAl, derived from measurements (three are those of functionals that match molecular beams, one of them RPBE), the mean absolute error was 0.41 eV (46% of the mean size) in rev-vdW-DF2, 0.50 (55%) in r²SCAN+rVV10, 0.35 (39%) in optB88-vdW and 0.16 (18%) in RPBE. On average rev-vdW-DF2 put the 7 from the gas 0.56 eV (77%) too low, the 5 splittings on the surface 0.29 eV (31%) too low and the 3 recombinations 0.28 eV (22%) too high. In rev-vdW-DF2, 29 differences between them of over 0.2 eV (0.87 on average) were 58% off, and 86% had the right sign. So rev-vdW-DF2 missed our pass mark (0.2 eV and 25%, with differences under 50% off and 85% right in sign). RPBE met it. Trends between faces are barely tested. No measured case had a halogen, a precursor or a large ligand, or was on Mo or a silicide.", "A random 162 steps were searched again on PET-MAD alone, about three times as hard and from another seed. In rev-vdW-DF2 its top was over 0.1 eV lower (about 14% of a typical barrier) in 24, and that much higher in 11. Only 10 of the lower ones were converged saddles that lead to the products, and those were at most 0.5 eV lower.", "As a test of the program alone, VASP made r²SCAN+rVV10 single points on the same structures for 1099 steps of smaller fragments without spin. Its barriers differed from our DFT code's by a mean 0.004 eV (0.6% of their mean size), and by at most 0.03."], "outcome": "The top is a saddle that was converged on DFT's forces, with a negative curvature along its mode. DFT relaxations from its two sides gave the structures before and after it. Those could stop at 0.05 eV/Å, so either may be a shelf and no true minimum.", "top_above_the_reactants_eV": {"rev-vdW-DF2": 0.71, "r²SCAN+rVV10": 0.68, "optB88-vdW": 0.79, "RPBE": 0.89, "range": "0.21 eV, 27% of their mean size (0.11 eV without RPBE)"}, "top_above_the_free_molecule_eV": {"rev-vdW-DF2": 0.23, "r²SCAN+rVV10": 0.14, "optB88-vdW": 0.25, "RPBE": 1.02, "range": "0.88 eV, 215% of their mean size (0.11 eV without RPBE)", "signs": "agree"}, "reaction_energy_eV": {"rev-vdW-DF2": 0.11, "r²SCAN+rVV10": -0.04, "optB88-vdW": 0.19, "RPBE": 0.45, "range": "0.49 eV, 248% of their mean size (0.23 eV without RPBE)", "signs": "differ"}, "rates": {"about": "By transition-state theory, at kT/h over the highest in free energy of the top and the two sides, with no tunnelling, diffusion or count of equivalent paths. Where two fragments meet, a constant is per site, and is to be multiplied by both coverages. The adsorbate's atoms vibrate harmonically on a rigid slab, with imaginary modes and those under 50 cm⁻¹ raised to that, which understates the entropy of what is loosely bound.", "°C": [200, 300, 400], "forward": {"rev-vdW-DF2_zero_point_change_to_the_top_eV": -0.1, "rev-vdW-DF2_prefactor_over_the_top_at_300_°C_per_s": "3.9e+11", "log10_rate_constant_per_s": {"rev-vdW-DF2": [5.1, 6.2, 7.0], "r²SCAN+rVV10": [5.4, 6.5, 7.3], "optB88-vdW": [4.2, 5.5, 6.4], "RPBE": [3.2, 4.7, 5.7], "range": [2.2, 1.8, 1.6], "range_without_RPBE": [1.2, 1.0, 0.9]}}, "backward": {"rev-vdW-DF2_zero_point_change_to_the_top_eV": 0.03, "rev-vdW-DF2_prefactor_over_the_top_at_300_°C_per_s": "2.7e+13", "log10_rate_constant_per_s": {"rev-vdW-DF2": [6.7, 7.9, 8.8], "r²SCAN+rVV10": [5.4, 6.9, 7.9], "optB88-vdW": [6.7, 8.0, 8.8], "RPBE": [8.5, 9.4, 10.0], "range": [3.1, 2.5, 2.1], "range_without_RPBE": [1.3, 1.1, 0.9]}}, "from_the_gas": {"about": "Of an ideal gas that is trapped at every collision, and then either leaves or takes this step, on 15 sites a nm².", "collisions_per_site_and_s_at_10_Pa": [12000.0, 11000.0, 10000.0], "log10_chance_per_collision": {"rev-vdW-DF2": [-5.3, -4.9, -4.6], "r²SCAN+rVV10": [-4.3, -4.1, -3.9], "optB88-vdW": [-5.5, -5.1, -4.7], "RPBE": [-13.7, -11.9, -10.5], "range": [9.4, 7.8, 6.6], "range_without_RPBE": [1.2, 1.0, 0.8]}}}, "in_rev-vdW-DF2": {"apart": {"CH3CH2CH3*": "no bond to the slab", "CH3CH2CH2*": "C to 1 Si", "H*": "H to 1 Co and 1 Si"}, "along_the_path": {"before": {"eV_against_the_top_on_the_structures_mesh": -0.67, "parting_C1–H4_Å": 1.13, "bonded": "no bond to the slab"}, "top": {"eV_against_the_top_on_the_structures_mesh": 0.0, "parting_C1–H4_Å": 1.69, "bonded": "C to 1 Co; H to 1 Co"}, "after": {"eV_against_the_top_on_the_structures_mesh": -0.08, "parting_C1–H4_Å": 2.16, "bonded": "C to 1 Co; H to 1 Co and 1 Si"}}, "at_the_top": {"bonds_to_the_slab_Å": {"C1–Co(s)": [2.11], "H4–Co(s)": [1.51]}, "own_bonds_Å": {"C1–C5": 1.52, "C5–C8": 1.53}, "bader_charge_e": -0.27, "bader_charges_e": {"C1": -0.15, "C5": 0.06, "C8": 0.02}, "work_function_eV": {"clean": 4.79, "with_it": 4.52}, "d_band_centre_of_the_bonded_atoms_when_clean_eV": -1.05, "largest_move_of_a_slab_atom_Å": 0.18, "wavenumbers_cm-1": "636i 41 67 107 166 198 266 367 407 518 733 801 863 963 1003 1053 1127 1172 1248 1313 1358 1410 1416 1443 1444 1881 2882 2905 2919 2936 2976 2996 3005", "structure_Å": "C1 0.00 0.00 2.15; H2 0.01 1.09 2.00; H3 0.98 -0.29 2.57; H4 0.14 -1.43 1.26; C5 -1.14 -0.42 3.07; H6 -2.10 -0.04 2.68; H7 -0.99 0.10 4.04; C8 -1.25 -1.92 3.32; H9 -1.53 -2.46 2.40; H10 -2.01 -2.15 4.08; H11 -0.29 -2.34 3.67; Co(s) -0.08 -0.48 0.10"}}, "notes": ["In RPBE the reactant lies above the free molecule at this structure, so that method's rates here mean little.", "No barrier was sought between the gas and its adsorbed state."], "run_times": ["a search for a fragment's poses with the learned potential PET-MAD (107 atoms): 688 s on 16 vCPUs (Intel Xeon).", "a search for a step's saddles with the learned potential PET-MAD (107 atoms): 1,848 s on 16 vCPUs (AMD EPYC).", "rev-vdW-DF2 search for a saddle and its ends in our DFT code, with the learned potential PET-MAD choosing the steps, 2 runs (107 atoms): 568 to 1,202 s each on 16 vCPUs (AMD EPYC).", "rev-vdW-DF2 relaxation of a slab in our DFT code (96 atoms): 26 s on 16 vCPUs (AMD EPYC).", "rev-vdW-DF2 single point on a slab in our DFT code, with a search for lower electronic states, 3 runs (96 to 107 atoms): 18 to 645 s each on 16 vCPUs (AMD EPYC).", "r²SCAN+rVV10 single point on a slab in our DFT code, with a search for lower electronic states, 2 runs (96 to 107 atoms): 173 to 234 s each on 16 vCPUs (AMD EPYC).", "optB88-vdW single point on a slab in our DFT code, with a search for lower electronic states, 2 runs (96 to 107 atoms): 42 to 85 s each on 16 vCPUs (AMD EPYC).", "RPBE single point on a slab in our DFT code, with a search for lower electronic states, 2 runs (96 to 107 atoms): 36 to 65 s each on 16 vCPUs (AMD EPYC).", "searches for saddles and their ends with a learned potential, and not DFT (107 atoms): 18 s on one shared H100.", "rev-vdW-DF2 force constants of an adsorbate by finite differences in our DFT code, 2 runs (107 atoms): 728 to 984 s each on 16 vCPUs (AMD EPYC)."]}